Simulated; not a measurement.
{"formula": "In3NpF7", "space_group": "Cm", "property": "orbital make-up of the electronic states", "method": {"name": "r²SCAN+U (U = 1 eV on Np), with Löwdin's projections of the states", "program": "dft", "known_error": "We haven't tested it with a U on an f shell, and without a U another choice of orbitals often changes a share by 10 to 60% of itself, and typically moves a centre by 0.1 eV, or by 0.3 for an early metal's d and 0.7 for a metal's p."}, "notes": ["The DFT code projects the states on free atoms' orbitals, made orthogonal by Löwdin's method, and our own script averages over energy, so counts and shares are approximate.", "A shell's centre is the mean energy of the middle 80% of its filled states, over all its element's atoms, and its marks are the means around their 10% and 90% points. Its count includes its share of the bonds, so a formally empty shell has one too.", "What a shell has below the lowest energy that is counted, as in the 2s bands of N, O and F, is left out, so its count can be short.", "Energies are from the valence-band top, and states are counted down to −12 eV, or −17 for In 5s. A shell may have gaps between its marks, so its centre is a mean and needn't be a level. Weight in a distant band can pull a mark far out, and the centre too.", "The U lowers the filled states of the shell that it acts on and raises the empty ones, so these figures depend on its size.", "In reality the 5f states of Np are much changed by spin–orbit coupling and by correlation, which are left out, so their figures are only a rough guide.", "The shares of the highest filled and the lowest empty state are means over any states that are degenerate with them. Those within 0.3 eV can differ, since a flatter band nearby can outweigh that state.", "The rest of the states lies in shells that aren't named, such as most elements' outer s, or in no orbital, as between the atoms. Most metals' empty p shells aren't projected on, so their neighbours' counts and shares take in part of that weight.", "The d shell of Np is wide enough to take in part of the neighbours' states, so its weight in the filled states can be too high.", "These states are calculated without spin–orbit coupling, which would split In 5p.", "The remaining notes are on the crystal's structure and ground state.", "The ground state's moments on neptunium are the spins alone, without the orbital moments that spin–orbit coupling brings. The real moments on neptunium, and their order, may be quite different, or they may vanish.", "r²SCAN+U can choose the wrong magnetic order, or give one to a crystal that really has none."], "caution": "The crystal's structure or ground state is in some doubt; see the notes after the results.", "structure": {"cell": {"a": 8.746, "b": 8.039, "c": 7.55, "beta": 118.21}, "sites": [["In", "2a", 0, 0, 0], ["In", "4b", 0.0859, 0.2469, 0.6194], ["Np", "2a", 0.564, 0, 0.1727], ["F", "2a", -0.2133, 0, 0.1176], ["F", "2a", 0.4243, 0, 0.3447], ["F", "2a", 0.7266, 0, 0.7185], ["F", "4b", 0.1856, 0.2901, 0.3762], ["F", "4b", 0.4073, 0.1833, 0.9448]], "relaxed_in": "r²SCAN+U (U = 1 eV on Np)", "starting_structure": "a calculated one from the Alexandria database"}, "values": {"filled_shells": {"In 5s": {"electrons_per_atom": 1.7, "centre_eV": -1.61, "lower_mark_eV": -6.0, "upper_mark_eV": -0.2}, "In 5p": {"electrons_per_atom": 0.6, "centre_eV": -3.22, "lower_mark_eV": -5.8, "upper_mark_eV": -0.3}, "Np 6d": {"electrons_per_atom": 1.2, "centre_eV": -5.39, "lower_mark_eV": -6.1, "upper_mark_eV": -4.0}, "Np 5f": {"electrons_per_atom": 3.6, "centre_eV": -1.76, "lower_mark_eV": -4.7, "upper_mark_eV": -1.1}, "F 2p": {"electrons_per_atom": 5.5, "centre_eV": -4.64, "lower_mark_eV": -5.9, "upper_mark_eV": -3.7}}, "shares_within_0.3_eV_of_the_valence_band_top_percent": {"In 5s": 70, "F 2p": 16, "In 5p": 10, "Np 5f": 2, "Np 6d": 1, "the rest": 1}, "shares_within_0.3_eV_of_the_conduction_band_bottom_percent": {"Np 5f": 90, "F 2p": 7, "In 5p": 1, "the rest": 1}, "shares_of_the_highest_filled_state_percent": {"In 5s": 69, "F 2p": 18, "In 5p": 8, "Np 5f": 4}, "shares_of_the_lowest_empty_state_percent": {"Np 5f": 87, "F 2p": 6, "In 5p": 4, "the rest": 2}, "other_spins_edge_below_the_valence_band_top_eV": 0.08, "other_spins_edge_above_the_conduction_band_bottom_eV": 0.37, "top_and_bottom_have_opposite_spins": false}, "ground_state": {"method": "r²SCAN+U", "program": "dft", "energy_above_hull_meV_per_atom": 160, "magnetic_order": "ferromagnetic", "kind_of_order_is_decided_in_this_method": false}, "notes_on_the_results": {"notes": ["The remaining notes are on the crystal's structure and ground state.", "The crystal's relaxation moved far from the starting structure.", "The magnetic order is undecided, since the lowest states are too close to rank with confidence.", "The gap depends on the order: in r²SCAN+U and on the same k-points, another state, with opposed spins and no net moment, has a gap that is 0.07 eV wider.", "The electrons with a U may settle in several states, and this is the lowest that a search found in this cell."]}, "run_times": {"this_property": ["r²SCAN+U single point with density of states (11 atoms, 100 k-points, 900-point k-mesh for the density of states, spin-polarised): 2.4 min on 16 vCPUs (Intel Xeon)."]}}